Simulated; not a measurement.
{"formula": "FePd8Zn2", "space_group": "Immm", "property": "electric field gradients and quadrupole couplings", "method": {"name": "r²SCAN", "program": "our DFT code", "known_error": "In our tests on 74 crystals, none a known magnet or with a U, 83 quadrupole couplings lay typically 10% from the measured ones, but small ones can be far off, and in four salts with nearly degenerate d orbitals Fe's Mössbauer splittings were mostly 1.6 to 3 times too large."}, "notes": ["The gradients are for atoms at rest. Vzz is the tensor's principal value of largest size. A coupling is the size of eQVzz/h, for the isotope's tabulated quadrupole moment Q (Stone, IAEA, INDC(NDS)-0833, 2021). A site's number counts its element's sites in the structure's order.", "The gradients are those of the magnetic state, whose order, uneven filling of the orbitals or slight distortion can give a site a gradient or an asymmetry that the structure's symmetry forbids. Where it makes a site's atoms differ, the largest is given. An NQR line leaves out the hyperfine field of that order, which would split it.", "The remaining notes are on the crystal's structure and ground state.", "r²SCAN puts the magnetic metals Cr, Fe and Co too low in energy beside many of their compounds, so one that has been made can seem unstable, most of all where that element is among its competing phases.", "r²SCAN can give a metal moments that are too large, or that the real one lacks, and can choose the wrong order."], "caution": "Some of these results are doubtful; see the notes after them.", "values": {"sites": {"Fe": {"Vzz_1e21_V_per_m2": 1.31, "asymmetry": 0.87}, "Pd1": {"Vzz_1e21_V_per_m2": -1.94, "asymmetry": 0.51, "isotope": "105Pd", "quadrupole_coupling_size_MHz": 30.9, "highest_NQR_line_MHz": 8.87}, "Pd2": {"Vzz_1e21_V_per_m2": -4.2, "asymmetry": 0.25, "isotope": "105Pd", "quadrupole_coupling_size_MHz": 67.0, "highest_NQR_line_MHz": 19.8}, "Pd3": {"Vzz_1e21_V_per_m2": -2.5, "asymmetry": 0.51, "isotope": "105Pd", "quadrupole_coupling_size_MHz": 39.8, "highest_NQR_line_MHz": 11.4}, "Zn": {"Vzz_1e21_V_per_m2": 0.6, "asymmetry": 0.81, "Vzz_axis": "along c", "isotope": "67Zn", "quadrupole_coupling_size_MHz": 1.78, "highest_NQR_line_MHz": 0.485}}}, "structure": {"cell": {"a": 4.064, "b": 6.85, "c": 11.705}, "sites": [["Fe", "2a", 0, 0, 0], ["Pd", "4h", 0, 0.1957, 0.5], ["Pd", "4j", 0.5, 0, 0.1449], ["Pd", "8l", 0, 0.2775, 0.1581], ["Zn", "4i", 0, 0, 0.3068]], "relaxed_in": "r²SCAN", "starting_structure": "a calculated one from the Alexandria database"}, "ground_state": {"method": "r²SCAN", "program": "our DFT code", "energy_above_hull_meV_per_atom": 76, "magnetic_order": "ferromagnetic"}, "notes_on_the_results": {"notes": ["The gradient at Pd1, Pd2 and Pd3 is what is left of large parts that cancel. In our repeats of gradients over 0.3 × 10²¹ V/m² that passed our other checks, our DFT code's and VASP's sizes differed by over a quarter at 3 of 36 sites of Pd and 12 of 55 of Pt.", "At Fe, Pd1, Pd2 and Pd3, a coarser mesh of k-points may change the gradient by up to a quarter, or by 0.04 × 10²¹ V/m² where it is small.", "Where the asymmetry is near 1, Vzz's sign and axis say little."]}, "run_times": {"this_property": ["Our DFT code, r²SCAN single point with electric field gradients, 2 runs (11 atoms, spin-polarised): 78 s (540 k-points) and 98 s (1,152 k-points) on 16 vCPUs (Intel Xeon)."]}}